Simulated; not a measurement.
{"material": "amorphous Zr₆₈Hf₁₆Y₁₆ oxide", "nominal_atomic_percent": {"Hf": 5.48, "O": 65.75, "Y": 5.48, "Zr": 23.29}, "how_its_cells_were_made": "The learned potential PET-MAD-S 1.6 cooled 6 melts of about 99 atoms (starting temperature 3700 to 4200 K) at 82 to 250 K/ps, with its pressure corrected to DFT's, to 45% of their starting temperature, and then to 300 K in a few ps. VASP, in r²SCAN+rVV10 without spin, then relaxed each glass's atoms and volume at 0 K. Springs kept the hot anions from pairing. So fast a quench leaves more disorder than a real glass has, and the composition may really crystallise or unmix.", "cell": "Number 2 of 6. One cell's values scatter about the glass's.", "atoms_in_the_cell": {"Hf": 6, "O": 64, "Y": 4, "Zr": 23}, "structure": {"method": "A learned potential's quench, last relaxed in r²SCAN+rVV10 by our DFT code.", "cubic_cell_side_angstrom": 10.527, "positions_angstrom": {"Hf": [[1.86, 9.5, 0.66], [6.87, 0.26, 8.31], [9.06, 5.81, 1.57], [1.84, 3.45, 0.5], [1.27, 8.85, 6.93], [5.09, 2.78, 0.77]], "O": [[8.67, 0.35, 9.33], [6.94, 9.83, 4.36], [3.77, 2.37, 7.08], [6.48, 1.99, 9.62], [1.91, 1.25, 10.37], [1.58, 8.18, 2.46], [3.31, 2.55, 1.8], [3.39, 6.0, 2.96], [4.2, 4.87, 7.66], [6.78, 6.88, 0.46], [5.32, 1.76, 3.85], [3.53, 9.72, 9.86], [6.92, 2.73, 1.74], [6.31, 1.73, 6.89], [4.88, 10.33, 7.67], [2.62, 10.51, 6.63], [9.13, 6.99, 10.14], [6.47, 7.05, 7.93], [8.99, 7.81, 2.24], [9.31, 1.65, 6.49], [1.54, 7.93, 5.12], [3.56, 9.41, 1.92], [10.13, 7.97, 7.67], [1.16, 10.08, 8.65], [2.58, 4.63, 5.28], [1.58, 0.33, 2.45], [0.34, 3.89, 6.21], [0.08, 6.15, 3.18], [9.16, 3.94, 2.58], [9.5, 10.14, 3.4], [8.29, 4.53, 0.16], [8.53, 4.29, 5.07], [6.41, 9.4, 9.68], [5.15, 4.2, 2.32], [0.21, 2.22, 3.94], [10.4, 2.41, 0.57], [4.28, 7.35, 6.11], [1.58, 4.1, 2.57], [6.95, 9.33, 1.86], [0.07, 10.02, 5.63], [5.71, 4.52, 10.13], [6.88, 6.91, 5.31], [2.95, 1.95, 4.57], [7.99, 1.78, 4.06], [4.31, 7.37, 10.51], [0.38, 5.21, 0.57], [9.03, 5.72, 7.85], [8.41, 0.87, 1.37], [5.35, 7.59, 2.63], [8.99, 7.98, 4.96], [10.48, 10.14, 0.58], [1.37, 7.6, 0.07], [4.09, 10.03, 4.43], [7.82, 9.58, 6.97], [5.19, 0.74, 1.38], [6.89, 4.41, 7.57], [1.4, 2.13, 7.94], [9.25, 2.84, 8.83], [1.4, 4.74, 8.82], [7.37, 5.75, 2.83], [2.16, 7.44, 8.04], [3.11, 5.01, 0.58], [3.87, 2.59, 9.62], [5.43, 4.4, 4.83]], "Y": [[1.05, 1.46, 5.8], [3.51, 7.95, 4.09], [8.53, 9.1, 0.32], [4.32, 8.09, 8.35]], "Zr": [[0.05, 8.39, 3.79], [3.53, 3.91, 3.68], [2.32, 4.03, 7.22], [5.37, 3.21, 8.2], [7.38, 5.78, 9.38], [8.29, 2.53, 0.13], [3.02, 0.79, 8.61], [5.5, 5.81, 6.27], [0.05, 1.13, 9.3], [7.12, 3.81, 3.58], [8.63, 0.16, 5.3], [6.86, 0.7, 2.77], [4.58, 0.94, 5.77], [10.51, 4.23, 4.09], [3.55, 0.73, 2.86], [8.28, 7.55, 6.8], [8.95, 3.67, 7.0], [7.27, 7.85, 3.45], [10.26, 1.13, 2.3], [0.45, 6.54, 9.11], [1.74, 6.22, 1.74], [5.05, 5.96, 1.25], [5.2, 9.03, 0.81]]}}, "density": {"method": "The volume that VASP's r²SCAN+rVV10 gave after the learned potential's quench.", "known_error": "It was 4% from the measured density (root mean square) in 45 oxide glasses and dense films.", "g_per_cm3": 6.48}, "thermal_conductivity": {"method": "Calculated by the harmonic theory of Allen and Feldman, in r²SCAN+rVV10 without spin, by our plane-wave PAW DFT code. That relaxed the cell's atoms again at its volume, to 0.003 eV/Å, and found its force constants by perturbation theory, at 500 eV and Γ. They were interpolated to 4×4×4 wavevectors, with the long-ranged forces of the Born charges. A mode's diffusivity sums its couplings to the others by the heat flux, and we gave that sum's delta function a Gaussian's standard deviation of 1.2 meV, which is four spacings of the lower half of the modes. The modes have Bose–Einstein statistics, and the structure is frozen at every temperature. Anharmonicity, the long free paths of sound waves, any electrons' heat and a film's interfaces are left out.", "known_error": "It usually reads low, and it failed its check on films. For about 55 bulk oxide glasses at room temperature, it gave a median 0.8 of the measured value, and 0.65 to 1.1 for eight in ten. About a quarter of those were measured as diffusivities, which we multiplied by our own heat capacities. For 19 oxide and nitride films the median was 0.8 too, but that range was 0.5 to 1.6, and it predicted the changes between one laboratory's films no better than assuming none. In–Zn and In–Ga–Zn oxides read 0.45 to 0.75, and no oxide of Hf or Zr could be checked. Other temperatures are nearly unchecked, and the cold values can be much lower still, as Si₃N₄'s was at 100 K.", "cautions": ["Some of these results are doubtful; see the notes after them."], "at_300_k_w_per_m_k": 1.07, "along_x_y_and_z_at_300_k_w_per_m_k": [1.1, 1.0, 1.11], "by_temperature_w_per_m_k": {"100 K": 0.501, "150 K": 0.723, "200 K": 0.882, "250 K": 0.993, "300 K": 1.07, "400 K": 1.16, "500 K": 1.22, "600 K": 1.25}, "notes_on_the_results": {"cautions": ["In this cell, the Bragg reflections are near or over our limit for a glass, so there may be some crystalline order.", "In this cell, some interpolated modes away from Γ are imaginary, and are left out."]}}, "dielectric_response": {"method": "Perturbation theory in r²SCAN+rVV10 by our DFT code, on a shifted 2×2×2 mesh, with the ions' part from the harmonic modes at Γ. One soft mode can dominate that part in a cell.", "known_error": "These weren't themselves checked against measurements. In 356 oxide cells both constants were a median 2% above those of a method in VASP, whose static constant erred by about 25% against measured oxides. That one was 1.6 to 1.8 times too high for five of nine films with much La or Zr, and only 0.4 to 0.6 of the four highest measured constants, those of Nb₂O₅, SrTa₂O₆, LaLuO₃ and a bismuth borate.", "electronic_dielectric_constant": 4.77, "static_dielectric_constant": 31.0, "mean_born_charges_e": {"Hf": 5.12, "O": -2.59, "Y": 4.02, "Zr": 5.17}}, "notes_on_the_results": {"remarks": ["1 of the 6 melts showed Bragg peaks at first, and ended amorphous only when cooled again, faster."]}, "run_times": ["r²SCAN+rVV10 relaxation, perturbation theory with a field and Allen–Feldman sums in our DFT code (97 atoms): 549 s on 16 vCPUs (AMD EPYC)."]}